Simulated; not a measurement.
{"formula": "MoZn", "space_group": "I4/mmm", "property": "relaxed structure and formation energy", "method": {"name": "r²SCAN", "program": "dft", "known_error": "On alloys and other crystals with few anions or none in our tests, it missed measured formation enthalpies by 0.05 eV per atom and volumes by 1.5% on average. Its competing phases and elements may have used any of our builds. Put on one zero, their energies agreed within 0.13 meV per atom in nine of ten, but about one magnetic run in fifty ended in another state."}, "notes": ["A learned potential took the relaxation's first steps, and DFT finished it. No distortion of lower symmetry was looked for, except any that an order of spins or orbitals brings, so the crystal may be unstable against one.", "The hull is built from a list of measured and predicted phases of these elements, in the same method. Most of those were relaxed by a learned potential and then loosely by DFT, which in a few left the potential's cell as it was.", "In our tests the cohesive energies of 22 transition metals missed by 0.4 eV per atom on average, and a compound carries its elements' errors in proportion.", "The states at the Fermi level are averaged over about 0.1 eV.", "A label such as Mo1 counts that element's sites, in the structure's order.", "The formation energy is relative to bcc Mo and hcp Zn.", "Our list of phases has no other structure of this formula, so none was compared."], "structure": {"cell": {"a": 4.468, "c": 11.894}, "sites": [["Mo", "4d", 0, 0.5, 0.25], ["Mo", "4e", 0, 0, 0.1305], ["Zn", "4c", 0, 0.5, 0], ["Zn", "4e", 0, 0, 0.3793]], "relaxed_in": "r²SCAN", "before_relaxation": {"source": "a calculated one from the Open Quantum Materials Database", "space_group": "I4/mmm", "cell": {"a": 4.505, "c": 11.922}, "sites": [["Mo", "4d", 0, 0.5, 0.25], ["Mo", "4e", 0, 0, 0.1311], ["Zn", "4c", 0, 0.5, 0], ["Zn", "4e", 0, 0, 0.3793]]}}, "values": {"formation_energy_eV_per_atom": 0.045, "energy_above_hull_meV_per_atom": 96, "cohesive_energy_eV_per_atom": 3.51, "band_gap_eV": 0.0, "states_at_fermi_level_per_eV_per_atom": 0.33, "unenhanced_sommerfeld_coefficient_mJ_per_K2_per_mol_of_atoms": 0.78, "density_g_per_cm3": 9.03, "volume_Å3_per_atom": 14.84, "magnetic_order": "none", "dimensions_of_bonding": 3, "is_polar": false, "nearest_neighbours_Å": {"Mo–Mo": 2.65, "Zn–Zn": 2.66}, "neighbours": {"Mo1": "8 Mo (4 at 2.65 and 4 at 3.16 Å) and 6 Zn (4 at 2.71 and 2 at 2.97 Å)", "Mo2": "5 Mo (4 at 2.65 and 1 at 3.11 Å) and 5 Zn (4 at 2.72 and 1 at 2.96 Å)", "Zn1": "8 Zn (4 at 2.66 and 4 at 3.16 Å) and 6 Mo (4 at 2.72 and 2 at 2.97 Å)", "Zn2": "5 Zn (4 at 2.66 and 1 at 2.87 Å) and 5 Mo (4 at 2.71 and 1 at 2.96 Å)"}, "lowest_mixture_of_other_formulas": [{"formula": "MoZn3", "space_group": "Pm-3m", "share_of_atoms": 0.667, "formation_energy_eV_per_atom": -0.078, "structure_is_from": "OQMD"}, {"formula": "Mo", "share_of_atoms": 0.333}], "energy_above_that_mixture_meV_per_atom": 96}, "notes_on_the_results": {"notes": ["No lower state came from starting with parallel or opposed spins."]}, "run_times": {"relaxation_and_ground_state": ["The learned potential PET-MAD, first guess at the structure, which DFT may not use (8 atoms): 16 s on 4 vCPUs (Intel Xeon).", "r²SCAN single point, 9 runs: from 7 s (8 atoms, 256 k-points, light settings) to 16 s (16 atoms, 128 k-points, spin-polarised, light settings) on 4 vCPUs, summing to 1.7 min.", "r²SCAN single point, 2 runs (16 atoms, 128 k-points, spin-polarised, light settings): 11 to 14 s each on 16 vCPUs (Intel Xeon).", "r²SCAN relaxation (8 atoms, 288 k-points, 6 steps): 10 s on 4 vCPUs (AMD EPYC).", "r²SCAN single point with band energies (8 atoms, 400 k-points, bands at 172 k-points): 16 s on 4 vCPUs (AMD EPYC).", "Together these used 16 vCPU-minutes."]}}